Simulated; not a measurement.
{"formula": "Ca2CrSbO6", "space_group": "P2_1/c", "property": "relaxed structure and formation energy", "method": {"name": "r²SCAN+U (U = 1 eV on Cr)", "program": "dft", "known_error": "On oxides and halides with a U in our tests, it missed measured formation enthalpies by 0.03 eV per atom and volumes by 1% on average. Its competing phases and elements may have used any of our builds. Put on one zero, their energies agreed within 0.13 meV per atom in nine of ten, but about one magnetic run in fifty ended in another state."}, "notes": ["A learned potential took the relaxation's first steps, and DFT finished it. No distortion of lower symmetry was looked for, except any that an order of spins or orbitals brings, so the crystal may be unstable against one.", "The values with spin–orbit coupling rest on a further run, with no atom moved and the spins started along c. All the others leave it out.", "The hull is built from a list of measured and predicted phases of these elements, in the same method. Most of those were relaxed by a learned potential and then loosely by DFT, which in a few left the potential's cell as it was.", "The energies of the metals with a U, and of O₂, F₂ and Cl₂, each have a shift that is fitted to measured formation enthalpies.", "A label such as O1 counts that element's sites, in the structure's order.", "The formation energy is relative to fcc Ca, Cr's fitted energy, rhombohedral Sb and O₂'s fitted energy.", "In our tests on oxides, the gap in r²SCAN with a U missed measured ones by 0.5 eV on average, and was about as often too wide as too narrow.", "r²SCAN+U can choose the wrong magnetic order, or give one to a crystal that really has none."], "values": {"formation_energy_eV_per_atom": -2.639, "energy_above_hull_meV_per_atom": 0, "band_gap_eV": 2.27, "gap_is_direct": false, "least_direct_gap_eV": 2.29, "density_g_per_cm3": 5.06, "volume_Å3_per_atom": 11.47, "magnetic_order": "ferromagnetic", "kind_of_order_is_decided_in_this_method": true, "net_moment_μB_per_formula_unit": 3.0, "formation_energy_with_spin_orbit_eV_per_atom": -2.634, "band_gap_with_spin_orbit_eV": 2.27, "dimensions_of_bonding": 3, "is_polar": false, "nearest_neighbours_Å": {"Sb–O": 1.98, "Cr–O": 2.0, "Ca–O": 2.32}, "neighbours": {"Ca": "8 O at 2.32 to 2.72 Å [2 more O at 3.15 to 3.22 Å]", "Cr": "6 O (4 at 2.00 and 2 at 2.01 Å) [CrO₆ octahedron]", "Sb": "6 O (4 at 1.98 and 2 at 1.99 Å) [SbO₆ octahedron]", "O1": "1 Sb at 1.99 Å, 1 Cr at 2.00 Å (Sb–O–Cr 151°) and 3 Ca (1 at 2.35, 1 at 2.58 and 1 at 2.69 Å)", "O2": "1 Sb at 1.98 Å, 1 Cr at 2.01 Å (Sb–O–Cr 151°) and 3 Ca (1 at 2.34, 1 at 2.58 and 1 at 2.72 Å)", "O3": "1 Sb at 1.98 Å, 1 Cr at 2.00 Å (Sb–O–Cr 151°) and 2 Ca at 2.32 and 2.41 Å"}, "shortest_distances_of_other_pairs_Å": {"Ca–Cr": 3.14, "Ca–Sb": 3.15, "Ca–Ca": 3.77, "Cr–Sb": 3.85}, "lowest_mixture_of_other_formulas": [{"formula": "Ca2Sb2O7", "space_group": "Imma", "share_of_atoms": 0.55, "formation_energy_eV_per_atom": -2.454, "structure_is_from": "the Materials Project"}, {"formula": "CaCr2O4", "space_group": "Pnma", "share_of_atoms": 0.35, "formation_energy_eV_per_atom": -2.708, "structure_is_from": "the Materials Project"}, {"formula": "CaO", "space_group": "Fm-3m", "share_of_atoms": 0.1, "formation_energy_eV_per_atom": -3.293, "structure_is_from": "the Materials Project"}], "energy_above_that_mixture_meV_per_atom": -12}, "measured": ["Measured: saturation moment per atom 0.236 μB (powder, 5 K, magnetometry)."], "structure": {"cell": {"a": 5.404, "b": 5.518, "c": 9.386, "beta": 124.93}, "sites": [["Ca", "4e", 0.2376, 0.0485, 0.7493], ["Cr", "2a", 0, 0, 0], ["Sb", "2d", 0.5, 0, 0.5], ["O", "4e", 0.1593, 0.2044, 0.4542], ["O", "4e", 0.2506, 0.7074, 0.4528], ["O", "4e", 0.3403, 0.0266, 0.251]], "relaxed_in": "r²SCAN+U (U = 1 eV on Cr)", "before_relaxation": {"source": "a calculated one from the Open Quantum Materials Database", "space_group": "P2_1/c", "cell": {"a": 5.423, "b": 5.514, "c": 9.408, "beta": 124.96}, "sites": [["Ca", "4e", 0.2373, 0.0506, 0.7489], ["Cr", "2a", 0, 0, 0], ["Sb", "2d", 0.5, 0, 0.5], ["O", "4e", 0.1536, 0.2016, 0.4517], ["O", "4e", 0.2517, 0.7042, 0.4503], ["O", "4e", 0.3453, 0.0285, 0.251]]}}, "notes_on_the_results": {"notes": ["Through its 8 O, Ca shares faces with 1 Cr and 1 Sb, edges with 4 Ca, 2 Cr and 2 Sb, and corners with 6 Ca, 1 Cr and 1 Sb. Through its 6 O, Cr shares faces with 2 Ca, edges with 4 Ca, and corners with 2 Ca and 6 Sb. Through its 6 O, Sb shares faces with 2 Ca, edges with 4 Ca, and corners with 2 Ca and 6 Cr.", "Another structure of this formula, one from the Materials Project in space group P2_1/m, lies 29 meV per atom above the crystal.", "The relaxed crystal is itself among the listed phases, one from OQMD.", "The gap depends on the magnetic order: on the k-points of the final runs in r²SCAN+U, an order with opposed spins at +2.5 meV per Cr has a gap about 0.3 eV wider than the given order's.", "Occupations of the d shells' natural orbitals, out of 1 for each spin, with U = 1 eV on Cr: Cr, majority 0.98 × 3, 0.29 × 2 and minority 0.23 × 2, 0.11, 0.10, 0.09.", "The band gap is indirect, from the zone-boundary point k = (0.5, 0.5, −0.5) to Γ. Both edges of the gap belong to the majority spin. The least direct gap within one spin lies at Γ. Here k is in the reciprocal axes of the conventional cell."]}, "run_times": {"relaxation_and_ground_state": ["r²SCAN+U single point, 6 runs (20 atoms): from 11 s (36 k-points, light settings) to 16 s (48 k-points, spin-polarised, light settings) on 4 vCPUs (AMD EPYC), summing to 85 s.", "r²SCAN+U single point, 13 runs (spin-polarised): from 8 s (40 atoms, 24 k-points, light settings) to 1.7 min (80 atoms, 48 k-points) on 16 vCPUs, summing to 5.8 min.", "r²SCAN+U relaxation (20 atoms, 36 k-points, spin-polarised, 5 steps): 9 s on 16 vCPUs (AMD EPYC).", "r²SCAN+U single point with band energies, 3 runs (20 atoms, 192 k-points, spin-polarised): from 19 s (bands at 10 k-points) to 23 s (bands at 21 k-points) on 16 vCPUs, summing to 64 s.", "r²SCAN+U single point with band energies (20 atoms, 36 k-points, bands at 13 k-points, spin-polarised): 17 s on 4 vCPUs (Intel Xeon 6975P-C).", "r²SCAN+U+SOC single point with band energies (20 atoms, 36 k-points, bands at 13 k-points): 67 s on 16 vCPUs (AMD EPYC).", "Together these used 2.3 vCPU-hours."]}}